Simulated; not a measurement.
{"formula": "LaY2Co6", "space_group": "P6/mmm", "property": "relaxed structure and formation energy", "method": {"name": "r²SCAN", "program": "dft", "known_error": "On magnetic metals in our tests, it missed measured formation enthalpies by 0.08 eV per atom and volumes by 2% on average. Its competing phases and elements may have used any of our builds. Put on one zero, their energies agreed within 0.13 meV per atom in nine of ten, but about one magnetic run in fifty ended in another state."}, "notes": ["A learned potential took the relaxation's first steps, and DFT finished it. No distortion of lower symmetry was looked for, except any that an order of spins or orbitals brings, so the crystal may be unstable against one.", "The hull is built from a list of measured and predicted phases of these elements, in the same method. Most of those were relaxed by a learned potential and then loosely by DFT, which in a few left the potential's cell as it was.", "In our tests the cohesive energies of 22 transition metals missed by 0.4 eV per atom on average, and a compound carries its elements' errors in proportion.", "The states at the Fermi level are averaged over about 0.1 eV.", "The formation energy is relative to double hcp La, hcp Y (ferromagnetic in r²SCAN, unlike the real metal; the moments lower that metal by about 40 meV per Y atom) and ferromagnetic fcc Co (lower in r²SCAN than its usual form).", "Our list of phases has no other structure of this formula, so none was compared.", "r²SCAN puts the magnetic metals Cr, Fe and Co too low in energy beside many of their compounds, so one that has been made can seem unstable, most of all where that element is among its competing phases. In our tests, the formation energies of CoSb, Co₂P, Zr₂Co, HfCo₂, FeGe, FeSi and Cr₃Si lay about 0.1 to 0.2 eV per atom above measured ones, but those of Pt's alloys with Cr or Fe (CrPt₃, FePt, FePt₃ and Fe₃Pt) lay about as far below.", "r²SCAN can give a metal moments that are too large, or that the real one lacks, and can choose the wrong order."], "structure": {"cell": {"a": 6.781, "c": 4.138}, "sites": [["La", "1a", 0, 0, 0], ["Y", "2c", "1/3", "2/3", 0], ["Co", "6k", 0.336, 0, 0.5]], "relaxed_in": "r²SCAN", "before_relaxation": {"source": "a calculated one from the Alexandria database", "space_group": "P6/mmm", "cell": {"a": 6.722, "c": 4.13}, "sites": [["La", "1a", 0, 0, 0], ["Y", "2c", "1/3", "2/3", 0], ["Co", "6k", 0.3357, 0, 0.5]]}}, "values": {"formation_energy_eV_per_atom": -0.061, "energy_above_hull_meV_per_atom": 65, "cohesive_energy_eV_per_atom": 4.56, "band_gap_eV": 0.0, "states_at_fermi_level_per_eV_per_atom": 0.26, "unenhanced_sommerfeld_coefficient_mJ_per_K2_per_mol_of_atoms": 0.6, "density_g_per_cm3": 6.76, "volume_Å3_per_atom": 18.31, "magnetic_order": "antiferromagnetic", "kind_of_order_is_decided_in_this_method": true, "net_moment_μB_per_formula_unit": 0.0, "dimensions_of_bonding": 3, "is_polar": false, "nearest_neighbours_Å": {"Co–Co": 2.22, "Y–Co": 3.06, "La–Co": 3.08}, "neighbours": {"La": "12 Co at 3.08 Å", "Y": "12 Co at 3.06 Å", "Co": "3 Co (1 at 2.22 and 2 at 2.28 Å), 4 Y at 3.06 Å and 2 La at 3.08 Å"}, "shortest_distances_of_other_pairs_Å": {"La–Y": 3.91, "Y–Y": 3.91}, "lowest_mixture_of_other_formulas": [{"formula": "Y3Co8", "space_group": "Im-3m", "share_of_atoms": 0.815, "formation_energy_eV_per_atom": -0.14, "structure_is_by_analogy": true}, {"formula": "LaCo", "space_group": "P6_3/mmc", "share_of_atoms": 0.123, "formation_energy_eV_per_atom": -0.07, "structure_is_from": "our own calculations"}, {"formula": "La4Co", "space_group": "I4_1/amd", "share_of_atoms": 0.062, "formation_energy_eV_per_atom": -0.05, "structure_is_from": "Alexandria"}], "energy_above_that_mixture_meV_per_atom": 65}, "notes_on_the_results": {"notes": ["It has no gap, as the valence and conduction bands overlap, by at least 0.36 eV."]}, "run_times": {"relaxation_and_ground_state": ["The learned potential PET-OMat, first guess at the structure, which DFT may not use (9 atoms): 8 s on 4 vCPUs (Intel Xeon).", "r²SCAN single point, 4 runs (9 atoms): from 11 s (96 k-points, spin-polarised) to 34 s (768 k-points, spin-polarised) on 4 vCPUs (AMD EPYC), summing to 77 s.", "r²SCAN single point, 10 runs (spin-polarised): from 13 s to 1.8 min (both of those: 18 atoms, 180 k-points, light settings) on 16 vCPUs (AMD EPYC), summing to 5.0 min.", "r²SCAN relaxation, 3 runs (spin-polarised): from 15 s (9 atoms, 324 k-points, 6 steps) to 26 s (18 atoms, 180 k-points, 5 steps) on 16 vCPUs (AMD EPYC), summing to 66 s.", "r²SCAN single point (9 atoms, 360 k-points, spin-polarised, light settings): 5.3 min on 4 vCPUs (AMD EPYC).", "r²SCAN single point, 3 runs (spin-polarised, light settings): from 21 s to 72 s (both of those: 18 atoms, 180 k-points) on 16 vCPUs (AMD EPYC), summing to 2.2 min.", "r²SCAN single point with band energies, 4 runs (18 atoms, 384 k-points, spin-polarised): from 35 s (bands at 30 k-points) to 65 s (bands at 210 k-points) on 16 vCPUs (AMD EPYC), summing to 3.2 min.", "Together these used 3.5 vCPU-hours."]}}